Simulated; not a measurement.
{"formula": "MgPd7Sb2", "space_group": "I4/mmm", "property": "electric field gradients and quadrupole couplings", "method": {"name": "r²SCAN", "program": "our DFT code", "known_error": "In our tests on 74 crystals, 83 quadrupole couplings of various elements lay typically 10% from the measured ones, and within 25% four times in five, though small ones can be far off."}, "notes": ["The gradients are for atoms at rest. Vzz is the tensor's principal value of largest size. A coupling is the size of eQVzz/h, for the isotope's tabulated quadrupole moment Q (Stone, IAEA, INDC(NDS)-0833, 2021). A site's number counts its element's sites in the structure's order.", "Spin–orbit coupling is left out, which can move the gradients at and beside Sb. In our tests it moved some heavy elements' by next to nothing, and Bi's in Bi₂Se₃ by over half."], "caution": "Some of these results are doubtful; see the notes after them.", "values": {"sites": {"Mg": {"Vzz_1e21_V_per_m2": -0.08, "asymmetry": 0.0, "isotope": "25Mg", "quadrupole_coupling_size_MHz": 0.37, "highest_NQR_line_MHz": 0.111}, "Pd1": {"Vzz_1e21_V_per_m2": -5.2, "asymmetry": 0.0, "isotope": "105Pd", "quadrupole_coupling_size_MHz": 82.9, "highest_NQR_line_MHz": 24.9}, "Pd2": {"Vzz_1e21_V_per_m2": 4.23, "asymmetry": 0.0, "isotope": "105Pd", "quadrupole_coupling_size_MHz": 67.5, "highest_NQR_line_MHz": 20.3}, "Pd3": {"Vzz_1e21_V_per_m2": 5.18, "asymmetry": 0.51, "isotope": "105Pd", "quadrupole_coupling_size_MHz": 82.7, "highest_NQR_line_MHz": 23.7}, "Sb": {"Vzz_1e21_V_per_m2": -7.94, "asymmetry": 0.0, "Vzz_axis": "along c", "isotope": "121Sb", "quadrupole_coupling_size_MHz": 104, "highest_NQR_line_MHz": 31.3}}}, "structure": {"cell": {"a": 4.022, "c": 21.753}, "sites": [["Mg", "2a", 0, 0, 0], ["Pd", "2b", 0, 0, 0.5], ["Pd", "4d", 0, 0.5, 0.25], ["Pd", "8g", 0, 0.5, 0.089], ["Sb", "4e", 0, 0, 0.3328]], "relaxed_in": "r²SCAN", "starting_structure": "a calculated one from the Alexandria database"}, "ground_state": {"method": "r²SCAN", "program": "our DFT code", "energy_above_hull_meV_per_atom": 51, "magnetic_order": "none"}, "notes_on_the_results": {"notes": ["By Löwdin's projections, Sb's p orbital along the axis of Vzz holds 1.17 electrons, and the two across it 1.08 each on average. These counts move charge from anions to cations, so they compare only between sites with like neighbours, and to about 0.03 electron. In our tests an imbalance of under 0.2 electron followed the gradient poorly.", "The gradient at Pd1, Pd2 and Pd3 is what is left of large parts that cancel. In our repeats of gradients over 0.3 × 10²¹ V/m² that passed our other checks, our DFT code's and VASP's sizes differed by over a quarter at 3 of 36 sites of Pd and 12 of 55 of Pt.", "At Mg, Pd1, Pd2 and Pd3, a coarser mesh of k-points may change the gradient by up to a quarter, or by 0.04 × 10²¹ V/m² where it is small."]}, "run_times": {"this_property": ["Our DFT code, r²SCAN single point with electric field gradients (10 atoms, 2,304 k-points): 16 s on 16 vCPUs (AMD EPYC).", "Our DFT code, r²SCAN single point with electric field gradients (10 atoms, 1,024 k-points): 30 s on 4 vCPUs (AMD EPYC).", "Our DFT code, r²SCAN single point (10 atoms, 576 k-points): 27 s on 4 vCPUs (AMD EPYC).", "Together these used 8.1 vCPU-minutes."]}}